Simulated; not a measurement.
{"formula": "Sr2GaSbO6", "space_group": "I4/m", "property": "point defect", "of": {"defect": "Ho on Sr's site"}, "method": {"name": "HSE06 supercell at one k-point, with the atoms held where r²SCAN left them after a search in PBEsol, and corrected for its size, with the 4f electrons of Ho held in the core, as many as Ho³⁺ has", "program": "VASP 6.6.1, with our DFT code for the band gap and the permittivities, and pydefect 0.10.1 for the correction", "known_error": "This sort of defect wasn't checked systematically, but donors' levels deeper than 0.1 eV were 0.3 eV from measured ones on average, and anion vacancies' 0.5 eV; any level at which the 4f shell of Ho gains or loses an electron is missing, and so is any charge that needs one."}, "notes": ["Charges from +1 to −1 were calculated, in a supercell of 60 atoms whose images lie 9.6 Å apart. There, at one mean-value k-point, away from Γ, VASP relaxed ten defect structures with PBEsol, and then, with r²SCAN, the best at each charge that the defect held. A relaxation stops, often at its first step in the second functional, once it is predicted to gain under 4 meV more in the first or 8 meV in the second, and that gain is counted. One that runs out of steps may have up to 50 meV left. The size correction (after Kumagai and Oba) uses a static permittivity of 17.3 to 17.6 by axis.", "Only the nearest neighbours are listed, so longer bonds may be left out.", "The remaining notes are on the crystal's structure and ground state.", "The gap in r²SCAN is typically 20 to 30% too narrow, by our tests."], "caution": "Some of these results are doubtful; see the notes after them.", "structure": {"cell": {"a": 5.535, "c": 7.961}, "sites": [["Sr", "4d", 0, 0.5, 0.25], ["Ga", "2a", 0, 0, 0], ["Sb", "2b", 0, 0, 0.5], ["O", "4e", 0, 0, 0.2513], ["O", "8h", 0.2151, 0.2847, 0]], "relaxed_in": "r²SCAN", "starting_structure": "a calculated one from the Materials Project"}, "values": {"host_band_gap_eV": 3.23, "stable_charges": [1, 0], "transition_levels": [{"charges": "+1/0", "above_valence_band_eV": 3.22, "below_conduction_band_eV": 0.01, "kind": "shallow donor"}]}, "ground_state": {"method": "r²SCAN", "program": "our DFT code", "energy_above_hull_meV_per_atom": 0, "magnetic_order": "none"}, "notes_on_the_results": {"notes": ["VASP then ran HSE06 on two of the defect's structures and on the perfect cell, with the atoms held. Those are the states that were stable in r²SCAN or might become so, and the hybrid hasn't tested any other charge. The valence-band top is the perfect cell's highest level, moved by r²SCAN's step from its k-point to the true top, and the gap of 3.2 eV is HSE06's by our DFT code. These values leave out spin–orbit coupling, which hardly changes the ground state's gap.", "As the Fermi level rises through the gap, the defect's charge goes from +1 to 0. (+1/0) is shallow: no deeper state of its electron was found, and a hydrogen-like model with a calculated band mass of 0.3 free-electron masses binds it by roughly 0.013 eV. No negative state was found to be stable in the gap.", "Counting from the valence-band top, the study from r²SCAN's energies, in the same gap, has (+1/0) shallow, about 0.013 eV from the conduction-band bottom by a hydrogen-like model.", "At a charge of +1, it has 12 O at 2.41 to 3.06 Å, where Sr had 12 O at 2.61 to 2.99 Å.", "In HSE06 some of the charge is in a band at a charge of 0, so that state is left out.", "The 4f electrons of Ho are held in the core, so any band edge, level or trapping that they would bring is left out. At a charge of −1 the extra electrons spread widely from each of the search's usual starting structures that settled in PBEsol, whose conduction band lies too low. So four distorted starting structures were relaxed again at a k-point where that band lies 0.89 eV higher. None gave a settled structure with those electrons localised in the gap. A DX centre isn't ruled out.", "These further numbers aren't settled. A state at a charge of 0 isn't counted, since some of the charge is in a band. If it is counted, then by HSE06's own states, at +1 and 0, (+1/0) lies 0.89 eV inside the conduction band. The energy of so spread an electron depends on the cell. At its one k-point, the perfect crystal's lowest empty level lies 1.11 eV above the conduction-band bottom, and the electron gains up to 0.18 eV by exchange with itself.", "A shallow level's depth isn't the hybrid's own, since the model takes its mass and permittivity from the study in r²SCAN. HSE06 often makes so wide a gap too narrow, by a few tenths of an eV or, in the widest, by over 2 eV, so levels may lie further from one edge or both than is given, and one just inside the true gap may be missed."]}, "run_times": {"this_property": ["Our DFT code, HSE06 single point with band energies (10 atoms, 4×4×4 k-mesh, bands at 2 k-points): 12 s on 16 vCPUs (AMD EPYC).", "Our DFT code, r²SCAN single point with band energies (10 atoms, 6×6×6 k-mesh, bands at 4 k-points): 12 s on 4 vCPUs (Intel Xeon Platinum 8259CL).", "Our DFT code, r²SCAN DFPT Γ-point phonons, permittivity and Born charges with their ground state (10 atoms, 5×5×5 k-mesh, further k-points of its own for the field's response): 45 s on 4 vCPUs (AMD EPYC 9R45).", "pydefect, finite-size charge corrections, 10 runs: 2 to 4 s each on 4 vCPUs, summing to 32 s.", "Its runs, timed or not, include those on the perfect crystal, and the semilocal search for the defect's structures."]}}